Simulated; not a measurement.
{"formula": "Ca3Y2Mg4", "space_group": "P-3m1", "property": "optical response and colour of a metal", "method": {"name": "r²SCAN", "program": "dft", "known_error": "In our tests on 21 metals, its reflectance near 633 nm missed the measured one by 4 percentage points in the median, but by 19 to 28 in copper, TiN and AuAl₂, and in an earlier test by 38 in VN."}, "notes": ["The spectrum is that of independent particles, without local fields or spin–orbit coupling. The free electrons' damping isn't calculated, but taken as 0.1 eV. The transitions between bands are smeared by 0.1 eV, and their lifetimes, which would smooth peaks and dips, are left out.", "A reflectance is a flat surface's at normal incidence, and the colour is that of its mirror reflection in daylight. They and ε are means over polarisations. The film is free-standing and has that mean ε, and the sunlight is AM1.5G. The sphere is far smaller than the wavelength, and a value for a range is a mean over photon energy.", "The lowest plasmon is taken as the first energy at which ε₁ rises through zero with an ε₂ under 2, or under 5 if that zero is sharp. The strongest peak of energy loss can lie far higher. Over 8 eV ε₁ often grazes zero, so the plasmon can be many eV wide, and another zero could have counted. Its energy hasn't been tested against measurement."], "structure": {"cell": {"a": 5.548, "c": 10.366}, "sites": [["Ca", "1a", 0, 0, 0], ["Ca", "2d", "1/3", "2/3", 0.4235], ["Y", "2d", "1/3", "2/3", 0.7936], ["Mg", "2c", 0, 0, 0.3354], ["Mg", "2d", "1/3", "2/3", 0.1073]], "relaxed_in": "r²SCAN", "starting_structure": "a calculated one from the Alexandria database"}, "values": {"unscreened_plasma_energy_of_free_electrons_eV": 3.0, "least_unscreened_plasma_energy_over_polarisations_eV": 2.91, "polarisation_of_plasmon_and_onset": "none, as they are those of the mean ε", "lowest_plasmon_eV": 10.23, "interband_onset_eV": null, "reflectance_percent": {"450 nm": 48, "550 nm": 54, "633 nm": 56, "650 nm": 56}, "permittivity_at_633_nm": {"ε1": -4.9, "ε2": 9.9}, "interband_ε2": {"0.5 eV": 72, "0.75 eV": 44, "1 eV": 32, "1.25 eV": 17, "1.5 eV": 11, "2 eV": 9.8, "3 eV": 6.6, "5 eV": 3.1}, "plasmonic_quality_−ε1/ε2_at_633_nm": 0.49, "colour_CIELAB": {"L*": 79, "a*": -1, "b*": 6, "C*": 6}, "sunlight_absorbed_by_an_opaque_piece_percent": 37, "daylight_through_a_10_nm_film_percent": 42, "width_of_hyperbolic_range_eV": 0.0, "absorption_of_a_small_sphere_in_water_um2_per_um3": {"400 to 700 nm": 32, "700 to 1350 nm": 7.5}, "mean_interband_ε2_from_800_to_2500_nm": 32}, "ground_state": {"method": "r²SCAN", "program": "dft", "energy_above_hull_meV_per_atom": 69, "magnetic_order": "none"}, "notes_on_the_results": {"notes": ["The free electrons' plasma energy is 3.00 eV (3.0 across c and 2.9 along c). With the transitions between bands, the lowest plasmon lies at 10.23 eV, where the mean ε₁ rises through zero and ε₂, with the free electrons' part, is 0.18.", "The mean ε₂ of the transitions between bands is already over 1 at 0.3 eV, the lowest energy that is looked at, so no onset is given. A clear window, in which it stays under 1 just above the plasmon, is looked for only where the plasmon lies under 5 eV.", "At 633 nm, by axis, ε is −3.1 + 11i across c and −8.3 + 8.0i along c. Depending on the polarisation, it reflects 51% across c and 66% along c, a contrast of 16 points by the unrounded values.", "The absorption of a small sphere of it in water has no strong, clear peak between 0.5 and 5 eV, but rises to 124 μm² per μm³ by 5 eV. The sphere's plasmon needs ε₁ near −3.5 and a small ε₂."]}, "run_times": {"this_property": ["r²SCAN single point with independent-particle optics (9 atoms, 243 k-points, 147 bands, k·p interpolation between the k-points): 2.6 min on 4 vCPUs (Intel Xeon)."]}}